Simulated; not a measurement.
{"formula": "NiIn(BO3)2", "space_group": "P-1", "property": "effective masses", "method": {"name": "r²SCAN+U without spin–orbit coupling or phonons, as the bare bands' conductivity masses, averaged over each edge's carriers at 300 K", "program": "The DFT code and BoltzTraP2 26.3.1", "known_error": "We have no test on magnets, whose masses depend strongly on the functional and the U."}, "notes": ["A carrier's mass is the harmonic mean over directions.", "The distance to the next band is the least at one k-point, among the states within 0.1 eV of the edge.", "Spin–orbit coupling on its heavy atoms can change the masses markedly.", "The moments are held in their order, which a real crystal may have lost at 300 K. Another order, even of nearly the same energy, can halve or double a heavy mass.", "These masses can depend strongly on the U, and with the same U two codes differed by a quarter in one of our tests. Real carriers in such a crystal may hop as small polarons, which are left out.", "The remaining notes are on the crystal's structure and ground state.", "In our tests on oxides, the gap in r²SCAN with a U missed measured ones by 0.5 eV on average, and was about as often too wide as too narrow.", "r²SCAN+U can choose the wrong magnetic order, or give one to a crystal that really has none.", "With a U, an order of the d orbitals can distort a crystal far more than it really does."], "caution": "Some of these results are doubtful; see the notes after them.", "values": {"electron_mass_mₑ": 2.2, "electron_masses_by_direction_mₑ": {"at 8° from [1−10]": 1.0, "at 18° from c": 3.0, "at 26° from the normal to the ac plane": 18}, "electron_density_of_states_mass_mₑ": 3.8, "effective_density_of_conduction_states_at_300_K_per_cm3": 1.9e+20, "distance_to_the_next_conduction_band_of_its_spin_eV": 2.09, "hole_mass_mₑ": 2.6, "hole_masses_by_direction_mₑ": {"at 9° from b": 1.3, "at 24° from the normal to the bc plane": 3.4, "at 13° from [10−1]": 14}, "hole_density_of_states_mass_mₑ": 5.9, "effective_density_of_valence_states_at_300_K_per_cm3": 3.6e+20, "distance_to_the_next_valence_band_of_its_spin_eV": 0.27}, "structure": {"cell": {"a": 4.61, "b": 4.672, "c": 5.579, "alpha": 90.05, "beta": 113.81, "gamma": 118.19}, "sites": [["Ni", "1a", 0, 0, 0], ["In", "1g", 0, 0.5, 0.5], ["B", "2i", 0.4955, 0.7519, 0.2261], ["O", "2i", 0.2046, 0.966, 0.7706], ["O", "2i", 0.2102, 0.7757, 0.2311], ["O", "2i", 0.4862, 0.4578, 0.2432]], "relaxed_in": "r²SCAN+U (U = 2.4 eV on Ni)", "starting_structure": "a calculated one from the Alexandria database"}, "ground_state": {"method": "r²SCAN+U", "program": "dft", "energy_above_hull_meV_per_atom": 58, "magnetic_order": "antiferromagnetic"}, "notes_on_the_results": {"notes": ["The gap of these bands, 0.55 eV, is well under HSE06's, 2.05, but HSE06 can overstate the gaps of such compounds, so either may be the nearer.", "The real crystal may be a metal, without these band edges.", "The magnetic cell is twice as large as the crystal's primitive cell. That folds the bands, so the next band can be the same one, brought from another wavevector.", "The remaining notes are on the crystal's structure and ground state.", "The crystal's relaxation began in space group R-3 with 10 atoms in the primitive cell, and didn't keep that symmetry."]}, "run_times": {"this_property": ["r²SCAN+U single point with band energies, 5 runs (20 atoms, 256 k-points, spin-polarised): from 28 s (bands at 148 k-points) to 49 s (bands at 320 k-points) on 16 vCPUs (AMD EPYC), summing to 3.4 min.", "BoltzTraP2, band interpolation and Boltzmann transport (20 atoms, 8 bands, 672 irreducible k-points): 14 s on 4 vCPUs (AMD EPYC).", "Together these used 55 vCPU-minutes."]}}